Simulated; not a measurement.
{"formula": "NaLuCl4", "space_group": "Pbcn", "property": "relaxed structure and formation energy", "method": {"name": "r²SCAN+rVV10", "program": "dft", "known_error": "On compounds with a large volume per atom in our tests, it missed measured formation enthalpies by 0.06 eV per atom and volumes by 1.7% on average. Its competing phases and elements may have used any of our builds. Put on one zero, their energies agreed within 0.13 meV per atom in nine of ten, but about one magnetic run in fifty ended in another state."}, "notes": ["A learned potential took the relaxation's first steps, and DFT finished it. No distortion of lower symmetry was looked for, except any that an order of spins or orbitals brings, so the crystal may be unstable against one.", "The hull is built from a list of measured and predicted phases of these elements, in the same method. Most of those were relaxed by a learned potential and then loosely by DFT, which in a few left the potential's cell as it was.", "A label such as Cl1 counts that element's sites, in the structure's order.", "The formation energy is relative to bcc Na, hcp Lu (ferromagnetic in r²SCAN+rVV10, unlike the real metal; the moments lower that metal by about 25 meV per Lu atom) and Cl₂ molecules.", "The gap of a halide in r²SCAN+rVV10 is typically 25 to 35% too narrow, by our tests."], "values": {"formation_energy_eV_per_atom": -2.469, "energy_above_hull_meV_per_atom": 0, "cohesive_energy_eV_per_atom": 4.3, "band_gap_eV": 5.5, "gap_is_direct": false, "least_direct_gap_eV": 5.55, "density_g_per_cm3": 3.61, "volume_Å3_per_atom": 26.04, "magnetic_order": "none", "dimensions_of_bonding": 3, "is_polar": false, "nearest_neighbours_Å": {"Lu–Cl": 2.5, "Na–Cl": 2.75}, "neighbours": {"Na": "6 Cl (2 at 2.75, 2 at 2.78 and 2 at 2.84 Å) [NaCl₆ octahedron, angles 80 to 96°]", "Lu": "6 Cl (2 at 2.50, 2 at 2.60 and 2 at 2.67 Å) [LuCl₆ octahedron, angles 82 to 96°]", "Cl1": "2 Lu at 2.60 and 2.67 Å and 1 Na at 2.84 Å", "Cl2": "1 Lu at 2.50 Å and 2 Na at 2.75 and 2.78 Å"}, "shortest_distances_of_other_pairs_Å": {"Na–Lu": 3.86, "Lu–Lu": 3.99}, "lowest_mixture_of_other_formulas": [{"formula": "Na3LuCl6", "space_group": "P2_1/c", "share_of_atoms": 0.556, "formation_energy_eV_per_atom": -2.346, "structure_is_from": "the Materials Project"}, {"formula": "LuCl3", "space_group": "R-3", "share_of_atoms": 0.444, "formation_energy_eV_per_atom": -2.621, "structure_is_by_analogy": true}], "energy_above_that_mixture_meV_per_atom": 0}, "structure": {"cell": {"a": 6.1, "b": 15.686, "c": 6.531}, "sites": [["Na", "4c", 0, 0.181, 0.25], ["Lu", "4c", 0, 0.4271, 0.25], ["Cl", "8d", 0.2371, 0.4495, 0.5766], ["Cl", "8d", 0.2437, 0.3162, 0.0969]], "relaxed_in": "r²SCAN+rVV10", "before_relaxation": {"source": "a calculated one from the Materials Project", "space_group": "Pbcn", "cell": {"a": 6.204, "b": 15.777, "c": 6.529}, "sites": [["Na", "4c", 0, 0.1811, 0.25], ["Lu", "4c", 0, 0.4278, 0.25], ["Cl", "8d", 0.2321, 0.4497, 0.5759], ["Cl", "8d", 0.2382, 0.3178, 0.097]]}}, "notes_on_the_results": {"notes": ["Through its 6 Cl, Na shares an edge with 1 Lu, and corners with 4 Na (Na–Cl–Na 128°) and 6 Lu. Through its 6 Cl, Lu shares edges with 1 Na and 2 Lu, and corners with 6 Na.", "Another structure of this formula, one built by analogy with a form of NaErCl₄, in space group P2/c, is level with the crystal, and has nearly the same volume.", "The relaxed crystal is itself among the listed phases, one from the Materials Project, and the Materials Project or the COD lists a sample in its space group.", "No moments survive from a start with parallel spins.", "The band gap is indirect, from Γ to a point near k = (0.03, 0.08, 0.46). The least direct gap lies at a point near k = (0, 0, 0.42). Here k is in the reciprocal axes of the conventional cell."]}, "run_times": {"relaxation_and_ground_state": ["r²SCAN+rVV10 single point, 2 runs (24 atoms): 10 s (60 k-points) and 18 s (18 k-points, spin-polarised) on 16 vCPUs (AMD EPYC).", "r²SCAN+rVV10 relaxation (24 atoms, 18 k-points, 7 steps): 15 s on 16 vCPUs (AMD EPYC).", "r²SCAN+rVV10 single point with band energies, 3 runs (24 atoms, 18 k-points): from 8 s (bands at 8 k-points) to 22 s (bands at 37 k-points) on 16 vCPUs (AMD EPYC), summing to 40 s.", "Together these used 22 vCPU-minutes."]}}